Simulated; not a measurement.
{"formula": "La4Mn3TiO12", "space_group": "P-1", "property": "band gap", "method": {"name": "HSE06, without phonons or spin–orbit coupling", "program": "dft", "known_error": "In our tests on 44 magnetic insulators of 3d metals, HSE06 missed the measured gap, mostly an edge of absorption, by 0.7 eV on average, and was usually too wide."}, "notes": ["The least direct gap is taken within one spin.", "HSE06's band edges were sought on its k-mesh, at points where the ground state's bands lie at or near their edges, and where its own levels pointed to a narrower gap. So a place that symmetry doesn't fix is usually taken from those bands, and is only rough.", "HSE06 can hold up moments and open a false gap in a compound that is really a metal, as many with one d electron or a mixed valence are.", "Coordinates of k are in the reciprocal axes of the conventional cell.", "The remaining notes are on the crystal's structure and ground state.", "r²SCAN+U can choose the wrong magnetic order, or give one to a crystal that really has none."], "structure": {"cell": {"a": 5.575, "b": 5.716, "c": 7.865, "alpha": 90.49, "beta": 90.17, "gamma": 89.68}, "sites": [["La", "2i", 0.0112, 0.5487, 0.7527], ["La", "2i", 0.4938, 0.0428, 0.7544], ["Mn", "1a", 0, 0, 0], ["Mn", "1b", 0, 0, 0.5], ["Mn", "1e", 0.5, 0.5, 0], ["Ti", "1h", 0.5, 0.5, 0.5], ["O", "2i", 0.0794, 0.0195, 0.2402], ["O", "2i", 0.2182, 0.3068, 0.5425], ["O", "2i", 0.2275, 0.3059, 0.9574], ["O", "2i", 0.282, 0.7997, 0.9577], ["O", "2i", 0.3074, 0.7824, 0.546], ["O", "2i", 0.4154, 0.5214, 0.2555]], "relaxed_in": "r²SCAN+U (U = 1.7 eV on Mn and 1.4 eV on Ti)", "starting_structure": "a guess, made by putting other elements into another crystal's structure, and relaxing or resizing it with learned potentials"}, "values": {"band_gap_eV": 1.39, "gap_type": "indirect", "valence_top_at": "zone-boundary point k = (0.5, 0, −0.5)", "conduction_bottom_at": "near k = (0.29, 0.32, 0.01)", "least_direct_gap_eV": 1.71, "least_direct_gap_at": "near k = (0.29, 0.3, −0.04)", "sizes_of_the_largest_moments_within_atomic_spheres_μB": {"Mn": 4.12}}, "ground_state": {"method": "r²SCAN+U", "program": "dft", "energy_above_hull_meV_per_atom": 0, "band_gap_eV": 0.45, "magnetic_order": "ferromagnetic"}, "notes_on_the_results": {"notes": ["Both edges belong to the majority spin."]}, "run_times": {"this_property": ["HSE06 single point with band energies (20 atoms, 36 k-points, bands at 10 k-points, spin-polarised): 85 s on 16 vCPUs (AMD EPYC)."]}}